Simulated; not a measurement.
{"film": "amorphous In–Ga–Zn oxide (In:Ga:Zn = 3:1:2)", "defect": "one F in place of an O", "series": "F atoms in place of O in amorphous In–Ga–Zn oxide (In:Ga:Zn = 3:1:2), from site to site", "method": "Plane-wave PAW DFT in our DFT code, at the one k-point (¼, ¼, ¼) and at the film's own fixed lattice. r²SCAN found the structures, with the middle of a smooth cutoff at 330 eV in the searches and then at 540 eV. HSE06, DD-PBE0 and HISS are single points at those structures, at 510 eV. DD-PBE0 has 1/ε∞ = 0.26 of exact exchange, by the film's calculated ε∞, and HISS is a double range-separated hybrid. An even number of electrons was relaxed without spin, and then tested for a lower magnetic state in r²SCAN, but not in the hybrids. \"HSE06, relaxed\" is no single point, but has each structure converged again in HSE06. At each charge DFT relaxed starting structures about the site. Where a first round of those gave a form of the wanted sort, with an even number of electrons, a learned potential proposed more. The lowest form of that sort was taken, which needn't be the lowest in the cell. Where hops were searched, it then settled, step by step, into any lower minimum that it reaches with its charge kept, either over less than 0.2 eV or, if that minimum is no hop away, by a way no higher than its lowest hop. The film wasn't annealed about it. At +1 it's the ion F⁻ at the chosen O's site, or within 2.5 Å of it. At −1, r²SCAN searched for a form that traps two further electrons on metals, of which one lies within 4.2 Å of that site or of the ion. Where there is none, or the level (+1/−1) lies over the conduction edge, it's a shallow donor as far as this search shows, and any such trap is at most metastable. Its starts had the ion at or beside its site, so that form and level are for an ion that has had no time to diffuse away. Parting into a neutral vacancy and a distant ion is often lower, and is estimated apart, where both were calculated. That adds the vacancy's formation energy to that of the added ion that is its cell's lowest in r²SCAN, with no interaction or barrier. Charge 0 wasn't searched, since all three traps of one electron that we tested gave it to the band in a larger cell. A formation energy has the Fermi level at the same method's conduction edge, counts F from ½F₂ and O from ½O₂ at rest, and has Kumagai and Oba's correction for a charge's images. A level (q/q′) is the Fermi level at which those charges' lowest forms tie. Unless they say otherwise, levels are counted from the same method's conduction edge in the perfect cell, with its atoms at rest, so a positive one is in the band. The valence edge is that cell's highest filled level, and a level under it means that the holes would rather be in the band. Two charges' forms may lie at different places, and what is calculated from both then includes the energy of that move. The edges are from a 2×2×2 mesh through Γ. Electrons that spread over more than a quarter of the atoms are the band's, and give no value. Atoms' charges and spins, lengths and harmonic wavenumbers are r²SCAN's, the last with all but the defect's own atoms held. A free energy adds the ideal gases, those atoms' modes and an O₂'s spin states, less the chosen O's three modes for each O of the film that those atoms include or replace, and no other change in the film's vibrations or edges. To see whether the glass itself had relaxed, each of r²SCAN's forms was undone and relaxed, which can miss a gain. A form one hop away wasn't, and may include one. It's the end of a hop that was recorded, and others may end lower. In, Ga and Zn count as bonded to O, F or N within 2.65, 2.35 and 2.5 Å, and to Cl within 0.35 more. Two anions are bonded within 2.1 Å, or 2.3 with Cl. A metal's count of O leaves out an added O₂. Its bond to O is broken or made if it passes that length by 0.15 Å on both sides. Coordinates are in Å from the middle of the defect's anions, or from the O that has most of a lone hole, as are a form's distances to the chosen site and to other forms. The film's change leaves out any atom that is added or taken out, with its bonds.", "film's_making": "The film is modelled by 7 cubic, periodic and stoichiometric cells of 168 atoms, with no surface and no hydrogen of their own. A learned potential cooled each from a melt, at 10 K/ps from 1,900 to 700 K, at no pressure. 1 more of this film's cells was dropped for beginning to crystallise. r²SCAN relaxed the cells to zero pressure, though a cube keeps a shear stress of about 1 GPa, and aged them: it put a vacancy (neutral, and +2) or a proton at each O, or a hydride beside each metal atom, relaxed, undid that and relaxed again, and kept any form that was over 0.04 eV lower with no O–O or metal–metal bond. A wider search can still find lower ones. A sputtered or ALD film isn't made so, and its structure may differ.", "known_errors": "At 30 sites of ten such defects in three compositions, r²SCAN's search was repeated with up to twice the starts and other random shakes. Of their 55 forms, 51 kept their energy within 0.05 eV. The other four differed by 0.3 to 0.5 eV (20 to 35% of r²SCAN's mean gap), two each way, so a search can miss a lower form. The two that fell were among the five traps beside F or Cl, so the level (+1/−1) may well be too high, there by 0.15 eV. In cells four times as large, relaxed again in r²SCAN at the lower cutoff and with no new search, 55 formation energies moved by 0.13 eV, and 39 levels by 0.12 (root mean squares; both about 9% of that gap). Those of charged added O, of two holes and of two trapped electrons moved by up to 0.5. At the same structures, 16 r²SCAN levels differed in VASP by 0.04 eV, and 47 formation energies by 0.08 (root mean squares; 3 and 6% of that gap). From each method's conduction edge, 27 two-electron levels of added O, and of N, F or Cl in an O's place, lay on average 0.60 eV higher in r²SCAN than in the RPA with G₀W₀'s edge, and 0.42 higher in HSE06 (20 and 14% of G₀W₀'s gap). DD-PBE0's and HISS's differed from the RPA's by 2 and 4% of it (root mean squares).", "lab_check": "No energy or level of this defect in an amorphous film was compared with a measurement, so those and their trends with composition are unchecked. In crystals, the enthalpies of making ZnF₂ and GaF₃ from their metals' oxides and F₂, with O₂ given off, were compared with measured ones, at 298 K and with r²SCAN's harmonic modes. HSE06's were 2.5% off (0.05 eV for each F; a root mean square), within our bar of 0.2 eV, r²SCAN's and DD-PBE0's 3%, and HISS's 6%. In crystalline In₂O₃ and ZnO, r²SCAN's search found no form that traps further electrons. That agrees with measured films of In₂O₃ and (Mg,Zn)O, in which F is a shallow donor, though most of their F gives no carrier. HSE06's gap of amorphous InGaZnO₄ is 21% under measured ones, and DD-PBE0's and HISS's are 8 to 9% over.", "cell": {"atoms": "In36 Ga12 Zn24 O96", "side_Å": 12.89, "film's_density_g/cm³": 6.19}, "site": "cell 7, site 103 (In4), an O that was chosen at random, apart from its cell's others", "that_O_in_the_perfect_film": {"its_metals_(and_how_many_O_each_has)": "In at 2.10 Å (6 O), In at 2.18 Å (6 O), In at 2.21 Å (6 O), In at 2.27 Å (6 O)", "Bader_charge_e": -1.28, "electron's_potential_energy_over_the_mean_at_O_eV": 0.14, "atoms_within_3.5_Å_of_it_xyz": "O 0.00 0.00 0.00; In -0.49 1.26 -1.61; In 1.27 0.65 1.65; In 1.50 -1.43 -0.75; In -1.80 -1.37 -0.24; O 0.77 -0.51 -2.53; O 1.72 -1.57 1.39; O -0.55 0.24 2.85; O -0.36 -2.82 -0.75; O -1.81 2.30 -0.25; O -1.95 -0.43 -2.21; O 2.51 1.60 0.14; O -1.50 -2.22 1.75; O -3.27 -0.07 0.68; O 0.55 2.70 2.08"}, "cell's_gap_eV": {"r²SCAN": 1.17, "HSE06": 2.23, "DD-PBE0": 3.02, "HISS": 3.18, "HSE06, relaxed": 2.19}, "calculated_static_permittivity_in_the_correction": 13.9, "charges": [{"charge": "+1", "starting_structures": "26", "it_is": "a fluoride ion", "its_anions": [{"atom": "F", "its_metals_(and_how_many_O_each_has)": "In at 2.20 Å (5 O), In at 2.31 Å (5 O), In at 2.41 Å (5 O), In at 2.42 Å (5 O)", "Bader_charge_e": -0.8}], "from_the_chosen_site_Å": 0.14, "film's_change": {"furthest_move": "In by 0.19 Å"}, "atoms_within_3.5_Å_xyz": "F 0.00 0.00 0.00; In -0.46 1.26 -1.74; In 1.45 0.64 1.69; In 1.69 -1.50 -0.85; In -1.84 -1.53 -0.38; O 0.84 -0.46 -2.47; O 1.80 -1.54 1.28; O -1.70 2.19 -0.30; O -0.39 0.19 2.75; O -0.23 -2.78 -0.83; O 2.54 1.43 0.02; O -1.85 -0.46 -2.26; O -1.43 -2.25 1.63; O -3.19 -0.14 0.58; O 0.66 2.67 2.02; Ga -0.94 3.11 1.10", "its_own_atoms'_wavenumbers_cm⁻¹": [364, 263, 226], "formation_energy_eV": {"r²SCAN": -1.44, "HSE06": -1.25, "DD-PBE0": -0.91, "HISS": -0.89, "HSE06, relaxed": -1.2}, "of_which_the_images'_correction_in_r²SCAN_eV": 0.11, "to_add_for_a_free_energy_eV": {"against": "1 bar of F₂ and 0.2 bar of O₂", "100 °C": -0.06, "250 °C": -0.09, "400 °C": -0.12}}, {"charge": "−1", "starting_structures": "45, of which 34 shared their charge with a band, or had no bond to hold it", "it_is": "a fluoride ion, with two electrons trapped near it", "its_anions": [{"atom": "F", "its_metals_(and_how_many_O_each_has)": "In at 2.25 Å (4 O), In at 2.29 Å (5 O), In at 2.33 Å (5 O)", "Bader_charge_e": -0.81}], "trapped_electrons": {"of_the_highest_filled_level": "In with 4 O has 21% (and gains 0.71 e)"}, "from_the_chosen_site_Å": 0.28, "film's_change": {"furthest_move": "O by 2.29 Å", "move_over_0.5_Å": "3 O", "bonds_broken": "3 In–O and 1 Zn–O", "bonds_made": "1 Ga–O and 2 Zn–O"}, "atoms_within_3.5_Å_xyz": "F 0.00 0.00 0.00; In 1.44 -1.41 -1.00; In -0.79 1.20 -1.78; In 1.26 0.65 1.85; O 0.48 -0.47 -2.58; O 2.27 1.49 0.15; In -2.14 -1.71 -0.48; O -0.63 0.11 2.73; O -2.04 2.07 -0.30; O 1.15 -2.66 0.59; O -2.20 -0.42 -2.34; O -1.74 -2.29 1.61; O 0.27 2.70 2.04; O 0.18 3.17 -1.40; Ga -1.31 3.04 1.08", "its_own_atoms'_wavenumbers_cm⁻¹": [313, 255, 196], "trapped_electrons'_Kohn–Sham_level_from_the_conduction_edge_eV": {"r²SCAN": 0.23, "HSE06": -0.09, "DD-PBE0": -0.74, "HISS": -0.33, "HSE06, relaxed": -0.38}, "formation_energy_eV": {"r²SCAN": 1.5, "HSE06": 1.45, "DD-PBE0": 1.17, "HISS": 1.63, "HSE06, relaxed": 1.39}, "of_which_the_images'_correction_in_r²SCAN_eV": 0.05, "to_add_for_a_free_energy_eV": {"against": "1 bar of F₂ and 0.2 bar of O₂", "100 °C": -0.08}}], "between_the_charges'_forms_in_r²SCAN_Å": {"+1 and −1": 0.4}, "levels_from_the_conduction_edge_eV": {"(+1/−1)": {"r²SCAN": 1.47, "HSE06": 1.35, "DD-PBE0": 1.04, "HISS": 1.26, "HSE06, relaxed": 1.3}}, "stablest_of_these_charges_at_the_conduction_edge,_before_any_hop": {"r²SCAN": "+1", "HSE06": "+1", "DD-PBE0": "+1", "HISS": "+1", "HSE06, relaxed": "+1"}, "those_methods_agree_on_it": true, "formation_energy_of_this_site's_bare_vacancy,_before_any_settling_elsewhere,_by_charge_eV": {"+2": {"r²SCAN": 3.16, "HSE06": 3.27, "DD-PBE0": 3.98, "HISS": 4.38, "HSE06, relaxed": 3.32}, "0": {"r²SCAN": 3.99, "HSE06": 3.64, "DD-PBE0": 3.68, "HISS": 4.09, "HSE06, relaxed": 3.64}}, "energy_of_filling_it_from_½F₂,_with_electrons_at_the_conduction_edge_eV": {"from charge 0 to +1": {"r²SCAN": -5.43, "HSE06": -4.89, "DD-PBE0": -4.6, "HISS": -4.98, "HSE06, relaxed": -4.85}, "from charge +2 to +1": {"r²SCAN": -4.6, "HSE06": -4.51, "DD-PBE0": -4.89, "HISS": -5.27, "HSE06, relaxed": -4.52}}, "if_it_parts_into_that_vacancy_and_a_distant_ion": {"added_ions_compared_in_this_cell": 2, "formation_energy_of_the_lowest_at_−1_eV": {"r²SCAN": -3.33, "HSE06": -3.29, "DD-PBE0": -3.66, "HISS": -4.02, "HSE06, relaxed": -3.3}, "its_sum_with_the_neutral_vacancy's_eV": {"r²SCAN": 0.66, "HSE06": 0.35, "DD-PBE0": 0.03, "HISS": 0.06, "HSE06, relaxed": 0.34}, "that_sum_over_the_searched_form_at_−1_eV": {"r²SCAN": -0.84, "HSE06": -1.09, "DD-PBE0": -1.15, "HISS": -1.57, "HSE06, relaxed": -1.05}, "level_(+1/−1)_with_that_sum,_from_the_conduction_edge_eV": {"r²SCAN": 1.05, "HSE06": 0.8, "DD-PBE0": 0.47, "HISS": 0.48, "HSE06, relaxed": 0.77}}, "notes": ["At charge −1, in r²SCAN and HSE06, the highest filled level lies over the conduction edge or within 0.3 eV of it, so in a larger cell the band may take its electrons.", "At charge −1, the film doesn't go back once the defect is undone, but in r²SCAN stays 1.79 eV over where it began.", "In r²SCAN, HSE06, DD-PBE0, HISS and relaxed HSE06 it's a shallow donor here, unless the ion can leave its site behind, and this form at −1 is at most metastable."], "note_on_the_runs": "A run of rough relaxations has up to four, with the time of all and the steps of the longest.", "run_times": ["rough r²SCAN relaxations of a search, in our DFT code, 29 runs (168 atoms): 106 to 2,892 s each on 4 vCPUs (AMD EPYC, Intel Xeon).", "relaxations with a learned potential, and not DFT (168 atoms): 7 s on one shared H100.", "r²SCAN relaxation and single point, in our DFT code, 3 runs (168 atoms): 348 to 779 s each on 8 vCPUs (Intel Xeon).", "single points in HSE06, DD-PBE0, HISS, with the search for lower states, in our DFT code, 2 runs (168 atoms): 41 to 45 s each on one H100.", "HSE06 relaxation and single point, in our DFT code, 2 runs (168 atoms): 24 to 25 s each on one H100.", "r²SCAN force constants by finite differences, in our DFT code, 3 runs (168 atoms): 167 to 244 s each on 8 vCPUs (AMD EPYC).", "the molecule F₂ in each method, with its modes, in our DFT code (2 atoms): 148 s on 8 vCPUs (AMD EPYC).", "the molecule O₂ in each method, in our DFT code (2 atoms): 46 s on one H200.", "rough r²SCAN relaxations of a search, in our DFT code (168 atoms): 68 s on 8 vCPUs (AMD EPYC).", "r²SCAN relaxation and single point, in our DFT code (168 atoms): 12 s on one H200.", "single points in HSE06, DD-PBE0, HISS, with the search for lower states, in our DFT code (168 atoms): 41 s on one H200.", "HSE06 relaxation and single point, in our DFT code (168 atoms): 31 s on one H200.", "single points in r²SCAN, HSE06, DD-PBE0, HISS, with the search for lower states, in our DFT code (168 atoms): 132 s on one H200.", "single points in HSE06, with the search for lower states, in our DFT code (168 atoms): 43 s on one H200."]}